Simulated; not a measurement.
{"formula": "IrZn6", "space_group": "Cmmm", "property": "Mössbauer parameters", "of": {"nucleus": "193Ir"}, "method": {"name": "r²SCAN", "program": "dft", "known_error": "These runs use's own PAW data, which differ from the ground state's."}, "notes": ["Spin–orbit coupling is left out, which can move the gradients at and beside Ir. In our tests it moved some heavy elements' by next to nothing, and Bi's in Bi₂Se₃ by over half."], "values": {"sites": {"Ir": {"isomer_shift_mm_per_s": -0.38, "quadrupole_splitting_mm_per_s": 2.36, "Vzz_1e21_V_per_m2": 15.1, "asymmetry": 0.25, "Vzz_axis": "along c"}}}, "structure": {"cell": {"a": 6.494, "b": 7.984, "c": 4.006}, "sites": [["Ir", "2a", 0, 0, 0], ["Zn", "4e", 0.25, 0.25, 0], ["Zn", "4h", 0.3014, 0, 0.5], ["Zn", "4j", 0, 0.2131, 0.5]], "relaxed_in": "r²SCAN", "starting_structure": "a calculated one, made by putting other elements into a structure from the Materials Project or the Crystallography Open Database and relaxing it with the learned potential PET-OMat"}, "ground_state": {"method": "r²SCAN", "program": "dft", "energy_above_hull_meV_per_atom": 23, "magnetic_order": "none"}, "notes_on_the_results": {"notes": ["The parameters are for atoms at rest. Velocities are for the γ ray of 73 keV. The splitting has the sign of eQVzz, for the ground level's tabulated quadrupole moment Q of +751 mb (Stone, IAEA, INDC(NDS)-0833, 2021).", "By Löwdin's projections in the DFT code, Ir's d orbitals hold 8.63 electrons, and dxy + dx²−y² − (dxz + dyz)/2 − dz² is −0.04, with z along the axis of Vzz. These counts move charge from anions to cations, so they compare only between sites with like neighbours, and to about 0.03 electron. A positive imbalance makes Vzz more positive, but uneven p orbitals, which aren't counted, often outweigh it.", "The isomer shift is against Ir metal, from the density at the nucleus by a straight line that is fitted to the measured shifts of 7 sites. So few sites make the known error itself unsure, and five of them are complex ions, which we calculated in salts of our own choice."]}, "run_times": {"this_property": ["r²SCAN single point with electric field gradients (7 atoms, 3,718 k-points): 1.8 min on 4 vCPUs (Intel Xeon).", "r²SCAN single point with electric field gradients on a coarser k-mesh as a check (7 atoms, 1,800 k-points): 57 s on 4 vCPUs (Intel Xeon).", "r²SCAN single point (7 atoms, 900 k-points): 30 s on 4 vCPUs (AMD EPYC).", "Together these used 13 vCPU-minutes."]}}